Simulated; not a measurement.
{"material": "amorphous SiO₂/largely crystalline HfO₂ with an oxide layer of 50% Al and 50% Hg", "family": "dipole layers between amorphous silica and largely crystalline hafnia", "design": {"dopant": "Hg", "codopant": "Al", "share": 50}, "added_cations_1e14_per_cm2": {"Al": 3.63, "Hg": 3.63}, "method": "Learned potentials made this structure. NEP89 quenched the two films, and PET-MAD relaxed them, and then, with every mass set to 25 u, melted the middle of the stack at 5000 K, held it at 3200 K for 4.5 ps, cooled it to 1400 K in 9 ps and then to 100 K, and relaxed it. r²SCAN at 500 eV (PAW, Γ point, dipole correction) then relaxed it for up to 12 steps, towards 0.12 eV/Å. Atoms tagged 0 stayed where the potentials put them, and those tagged 2 moved as one body. The undoped stacks' and crystalline oxides' values were calculated beforehand in the DFT code, with the same PAW files. A threshold shift is the vacuum step of a blank, which is the same stack with a layer of HfO₂, less this stack's.", "check_against_measurements": "This method missed its check: for six elements, differences between mean shifts were 0.32 V off, where 0.25 was allowed and predicting no change gives 0.44. That supports a large change's direction, and not its size. The other quantities are unchecked. Measured with Al alone, in other stacks: +40 mV for each 10¹⁴/cm² (Suarez-Segovia et al., IEEE Electron Device Letters), and +0.12 V for 0.56 nm of its oxide (Zheng et al., IEEE Transactions on Electron Devices, 2022). No measured shift was compared for Hg.", "limits": "There is no silicon channel, gate metal or fixed charge, and the layer was put at the interface by hand. The potentials have no explicit long-range electrostatics. PET-MAD's energies favour large dipoles more than r²SCAN's do, so it probably exaggerates differences between layers. The slab's free faces can set its gap. The melt's height is fixed by an assumed volume for each oxide, which the added thickness mostly repeats.", "note": "This is one small glass. Its step scatters from glass to glass by 0.6 to 1.2 V, depending on the layer, so only the mean of many is a prediction. A state's shares are as the DFT code divides it among the atoms, and another division would give other shares.", "zero_of_the_shifts": "The blank only adds HfO₂ to HfO₂, which should shift nothing, yet its vacuum step lies 0.26 ± 0.05 V from that of the stack with no layer, for an unknown cause. So the zero of these shifts is unsure by about that much, and those from the blank were mostly more negative than the measured ones.", "threshold_shift_of_all_cells_V": {"mean": -0.323, "standard_error": 0.075, "cells": 103, "mean_from_the_stack_with_no_layer": -0.052}, "r2SCAN": {"vacuum_step_hafnia_less_silica_eV": -1.085, "slab_gap_eV": 2.453, "highest_filled_state_shares": {"Si": 0.0, "O": 0.94, "Hf": 0.05, "Al": 0.0, "Hg": 0.0}, "lowest_empty_state_shares": {"Si": 0.01, "O": 0.52, "Hf": 0.03, "Al": 0.02, "Hg": 0.42}, "threshold_shift_V": -0.424, "largest_force_left_eV_per_angstrom": 0.12, "dopants": {"Al": {"effective_coordination_number": 4.05, "oxygen_bond_angstrom": 1.778, "share_of_its_oxygens_on_Si": 0.31, "share_of_its_oxygens_on_Hf": 0.56}, "Hg": {"effective_coordination_number": 2.17, "oxygen_bond_angstrom": 2.044, "share_of_its_oxygens_on_Si": 0.43, "share_of_its_oxygens_on_Hf": 0.43}}, "Si_O_Si_bridges": 44, "oxygens_on_one_Si": 8, "O_O_bonds": 0}, "structure_from_the_learned_potentials": {"cell_angstrom": [10.5, 10.5, 29.0], "elements": "Si O O O O O O Si O Si O O Si O Si Si O O O O O O O Si O Si Si Si O Si O O Si O Si O O O Si Si O O O O O O Si Si O O O O O O Si Si O O O O O Si Si O O O O Si O Si O Si O Hf Hf O Hf Hf Hf O O Hf Hf O O Hf Hf O Hf O O O O O O O Hf O Hf Hf O O O Hf O O O O O O Hf O O Hf O O O Hf O O O Hf O O O Hf O Hf O O O O O O O Hf Hf O Hf Hf O O O O Al Hg O Al O O O Al Hg O Al O O O O Hg Hg O", "tags": "000101010101000101100110101010011100000101101001111000110010110010111110122221212221221211212122211112212211221111111222222112211121212112212111111111111111111111", "positions_angstrom": [[4.192, 7.309, 6.345], [10.113, 2.678, 7.021], [5.676, 0.878, 5.223], [4.729, 4.275, 11.799], [7.445, 2.252, 6.729], [4.615, 6.909, 12.212], [2.158, 2.069, 6.5], [4.655, 8.532, 11.843], [2.629, 6.923, 6.118], [3.658, 4.241, 14.357], [1.363, 6.406, 8.446], [2.595, 5.654, 10.775], [7.486, 5.762, 8.68], [6.693, 7.176, 8.567], [5.198, 10.013, 6.042], [8.162, 0.337, 9.803], [8.448, 8.192, 6.479], [7.838, 5.509, 10.246], [9.333, 7.318, 11.836], [10.499, 6.681, 6.078], [5.989, 3.708, 5.356], [2.851, 2.788, 10.935], [1.096, 7.747, 10.671], [3.377, 1.341, 7.296], [0.43, 9.63, 12.387], [1.363, 6.176, 6.818], [10.4, 0.592, 11.839], [5.959, 2.256, 6.106], [3.244, 9.18, 12.213], [1.162, 3.162, 7.182], [6.44, 9.789, 7.064], [8.757, 4.782, 12.547], [1.268, 6.255, 10.049], [9.076, 0.119, 11.077], [8.837, 1.728, 7.326], [5.156, 6.067, 5.986], [8.263, 9.516, 8.882], [6.666, 4.734, 7.726], [5.213, 7.354, 9.183], [1.543, 6.219, 14.409], [4.788, 8.552, 5.439], [4.833, 1.423, 11.791], [4.937, 5.901, 9.823], [4.737, 2.256, 7.206], [6.692, 0.526, 10.42], [1.644, 3.34, 8.737], [6.424, 5.077, 6.132], [6.184, 0.543, 11.959], [7.099, 1.276, 13.035], [3.707, 2.815, 13.578], [2.492, 5.102, 13.608], [8.926, 6.031, 7.996], [8.643, 1.626, 8.934], [3.774, 10.405, 6.712], [4.041, 2.788, 11.984], [9.088, 5.759, 11.295], [4.245, 7.67, 7.943], [7.83, 5.786, 5.631], [4.984, 8.53, 10.25], [1.404, 4.589, 6.495], [1.017, 7.302, 13.335], [0.315, 8.034, 12.064], [8.938, 6.659, 6.486], [8.978, 0.225, 6.714], [9.988, 1.5, 13.113], [2.813, 1.052, 8.793], [10.489, 5.365, 10.547], [1.985, 2.076, 9.786], [0.854, 1.285, 10.678], [4.142, 5.688, 11.208], [5.83, 9.508, 12.482], [8.029, 9.513, 7.272], [8.282, 7.222, 20.001], [9.58, 1.525, 23.35], [4.333, 9.358, 22.249], [0.834, 7.919, 23.773], [6.081, 1.523, 23.35], [0.74, 3.039, 18.475], [9.58, 6.774, 23.349], [4.323, 9.516, 20.073], [2.582, 8.242, 21.956], [7.83, 9.361, 22.252], [2.582, 6.771, 23.346], [4.388, 1.56, 19.782], [0.828, 5.478, 23.716], [0.832, 4.108, 22.247], [9.525, 5.684, 19.657], [7.826, 5.481, 23.722], [2.726, 0.578, 19.576], [0.791, 6.864, 19.896], [7.832, 2.673, 23.776], [9.702, 9.606, 18.098], [6.082, 2.994, 21.961], [0.814, 9.568, 20.11], [7.833, 7.922, 23.777], [4.331, 7.919, 23.775], [7.83, 4.111, 22.25], [4.372, 6.875, 19.881], [7.934, 8.402, 18.545], [5.965, 0.445, 19.607], [7.794, 4.516, 20.081], [2.582, 2.991, 21.955], [4.329, 2.67, 23.775], [4.359, 8.208, 18.442], [7.827, 0.232, 23.725], [9.57, 0.272, 21.765], [9.431, 1.989, 18.488], [0.328, 5.629, 15.297], [0.834, 2.67, 23.774], [2.577, 0.267, 21.764], [2.603, 5.673, 19.691], [7.9, 9.895, 20.048], [4.251, 4.372, 20.083], [6.081, 5.996, 16.311], [0.935, 1.589, 19.936], [2.49, 7.099, 18.066], [8.728, 10.307, 14.853], [0.832, 9.358, 22.248], [9.58, 8.246, 21.961], [6.077, 0.27, 21.765], [0.828, 0.228, 23.717], [4.331, 4.108, 22.248], [2.578, 5.517, 21.763], [6.878, 1.617, 18.335], [3.121, 3.873, 15.85], [6.082, 6.771, 23.349], [6.076, 5.52, 21.763], [5.927, 5.334, 19.484], [2.463, 1.934, 17.988], [6.078, 9.426, 18.207], [4.332, 0.228, 23.72], [6.534, 4.37, 17.686], [6.082, 8.244, 21.961], [2.63, 9.527, 18.185], [9.569, 5.521, 21.764], [7.936, 2.967, 17.402], [9.753, 0.422, 19.692], [9.581, 2.995, 21.961], [2.582, 1.522, 23.348], [0.894, 8.308, 18.524], [4.331, 5.477, 23.719], [9.54, 4.49, 17.821], [6.487, 6.956, 18.177], [0.713, 4.331, 20.139], [9.581, 5.752, 16.492], [10.444, 0.623, 15.87], [4.437, 5.805, 17.471], [2.815, 5.649, 16.846], [8.134, 2.475, 15.484], [9.699, 7.086, 17.736], [2.612, 6.747, 15.493], [2.352, 2.282, 16.27], [2.867, 10.224, 13.841], [5.669, 7.877, 15.715], [8.466, 1.44, 14.076], [5.174, 4.903, 14.607], [2.321, 0.748, 15.432], [7.993, 5.84, 15.788], [1.941, 4.674, 18.017], [6.97, 4.778, 13.449], [7.158, 9.117, 15.298], [0.616, 2.617, 16.398]]}, "structure_after_r2SCAN": {"cell_angstrom": [10.5, 10.5, 29.0], "elements": "Si O O O O O O Si O Si O O Si O Si Si O O O O O O O Si O Si Si Si O Si O O Si O Si O O O Si Si O O O O O O Si Si O O O O O O Si Si O O O O O Si Si O O O O Si O Si O Si O Hf Hf O Hf Hf Hf O O Hf Hf O O Hf Hf O Hf O O O O O O O Hf O Hf Hf O O O Hf O O O O O O Hf O O Hf O O O Hf O O O Hf O O O Hf O Hf O O O O O O O Hf Hf O Hf Hf O O O O Al Hg O Al O O O Al Hg O Al O O O O Hg Hg O", "tags": "000101010101000101100110101010011100000101101001111000110010110010111110122221212221221211212122211112212211221111111222222112211121212112212111111111111111111111", "positions_angstrom": [[4.192, 7.309, 6.345], [10.113, 2.678, 7.021], [5.676, 0.878, 5.223], [4.754, 4.254, 11.761], [7.445, 2.252, 6.729], [4.648, 6.886, 12.2], [2.158, 2.069, 6.5], [4.674, 8.508, 11.847], [2.629, 6.923, 6.118], [3.749, 4.258, 14.334], [1.363, 6.406, 8.446], [2.61, 5.639, 10.768], [7.486, 5.762, 8.68], [6.693, 7.176, 8.567], [5.198, 10.013, 6.042], [8.17, 0.335, 9.803], [8.448, 8.192, 6.479], [7.853, 5.524, 10.246], [9.37, 7.32, 11.834], [10.499, 6.681, 6.078], [5.989, 3.708, 5.356], [2.863, 2.76, 10.939], [1.125, 7.746, 10.659], [3.377, 1.341, 7.296], [0.458, 9.634, 12.368], [1.363, 6.176, 6.818], [10.419, 0.592, 11.817], [5.959, 2.256, 6.106], [3.263, 9.138, 12.245], [1.162, 3.162, 7.182], [6.44, 9.789, 7.064], [8.803, 4.778, 12.526], [1.289, 6.251, 10.047], [9.091, 0.11, 11.069], [8.837, 1.728, 7.326], [5.156, 6.067, 5.986], [8.263, 9.516, 8.882], [6.666, 4.734, 7.726], [5.213, 7.354, 9.183], [1.643, 6.24, 14.38], [4.788, 8.552, 5.439], [4.85, 1.405, 11.801], [4.942, 5.897, 9.809], [4.737, 2.256, 7.206], [6.702, 0.526, 10.423], [1.644, 3.34, 8.737], [6.424, 5.077, 6.132], [6.201, 0.526, 11.962], [7.127, 1.24, 13.041], [3.757, 2.826, 13.568], [2.594, 5.127, 13.577], [8.926, 6.031, 7.996], [8.643, 1.626, 8.934], [3.774, 10.405, 6.712], [4.065, 2.776, 11.973], [9.115, 5.766, 11.283], [4.245, 7.67, 7.943], [7.83, 5.786, 5.631], [4.972, 8.525, 10.25], [1.404, 4.589, 6.495], [1.078, 7.311, 13.313], [0.355, 8.039, 12.054], [8.938, 6.659, 6.486], [8.978, 0.225, 6.714], [10.018, 1.524, 13.07], [2.813, 1.052, 8.793], [10.508, 5.365, 10.534], [1.989, 2.075, 9.782], [0.856, 1.278, 10.647], [4.159, 5.67, 11.197], [5.851, 9.487, 12.472], [8.029, 9.513, 7.272], [8.385, 7.251, 19.953], [9.698, 1.566, 23.31], [4.451, 9.399, 22.209], [0.952, 7.96, 23.733], [6.199, 1.564, 23.31], [0.855, 3.072, 18.448], [9.698, 6.815, 23.309], [4.435, 9.548, 20.03], [2.7, 8.282, 21.916], [7.948, 9.402, 22.212], [2.7, 6.812, 23.306], [4.5, 1.58, 19.753], [0.946, 5.519, 23.675], [0.95, 4.148, 22.207], [9.636, 5.714, 19.625], [7.944, 5.522, 23.682], [2.835, 0.611, 19.543], [0.906, 6.906, 19.858], [7.95, 2.714, 23.736], [9.814, 9.639, 18.052], [6.2, 3.034, 21.921], [0.925, 9.607, 20.066], [7.951, 7.963, 23.736], [4.449, 7.96, 23.735], [7.948, 4.152, 22.21], [4.49, 6.911, 19.826], [8.044, 8.431, 18.501], [6.075, 0.464, 19.567], [7.921, 4.54, 20.047], [2.7, 3.032, 21.915], [4.447, 2.711, 23.734], [4.458, 8.25, 18.398], [7.945, 0.273, 23.685], [9.688, 0.313, 21.725], [9.544, 2.017, 18.443], [0.448, 5.647, 15.285], [0.952, 2.71, 23.734], [2.695, 0.308, 21.724], [2.725, 5.707, 19.648], [8.012, 9.926, 20.002], [4.374, 4.416, 20.038], [6.199, 6.013, 16.285], [1.041, 1.624, 19.904], [2.602, 7.129, 18.022], [8.862, 10.319, 14.827], [0.95, 9.398, 22.208], [9.698, 8.287, 21.921], [6.195, 0.312, 21.724], [0.946, 0.27, 23.677], [4.449, 4.15, 22.208], [2.696, 5.558, 21.723], [6.984, 1.651, 18.308], [3.222, 3.911, 15.83], [6.2, 6.812, 23.309], [6.194, 5.561, 21.723], [6.049, 5.376, 19.453], [2.58, 1.97, 17.961], [6.182, 9.45, 18.147], [4.45, 0.269, 23.68], [6.644, 4.4, 17.668], [6.2, 8.285, 21.921], [2.736, 9.556, 18.148], [9.687, 5.562, 21.724], [8.036, 2.995, 17.377], [9.865, 0.454, 19.653], [9.699, 3.036, 21.921], [2.7, 1.563, 23.307], [1.002, 8.335, 18.486], [4.449, 5.518, 23.679], [9.647, 4.515, 17.792], [6.608, 6.979, 18.119], [0.825, 4.366, 20.099], [9.691, 5.763, 16.462], [10.484, 0.73, 15.896], [4.544, 5.842, 17.417], [2.924, 5.685, 16.803], [8.211, 2.472, 15.462], [9.804, 7.112, 17.688], [2.723, 6.783, 15.445], [2.48, 2.305, 16.243], [2.932, 10.245, 13.84], [5.828, 7.876, 15.62], [8.519, 1.436, 14.046], [5.272, 4.895, 14.579], [2.436, 0.778, 15.417], [8.105, 5.816, 15.749], [2.056, 4.708, 17.98], [7.05, 4.773, 13.456], [7.324, 9.103, 15.254], [0.741, 2.658, 16.357]]}, "run_times": ["melt and quench of 2 cells with the learned potential PET-MAD, 64 runs (162 atoms): 2,296 to 6,358 s each on 4 vCPUs (AMD EPYC, Intel Xeon).", "r²SCAN relaxation, 126 runs (162 atoms): 115 to 1,462 s each on 16 vCPUs (AMD EPYC, Intel Xeon).", "HSE06 single point, 4 runs (162 atoms): 617 to 666 s each on 16 vCPUs (AMD EPYC)."]}